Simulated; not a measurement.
{"formula": "Cr", "space_group": "Pm-3n", "property": "surface energy and work function", "of": {"face": "(1 1 0)", "terminations": ["Cr, with Cr at 0.80 Å beneath it as cut", "Cr, with Cr at 0.80 Å beneath it as cut"]}, "method": {"name": "r²SCAN on a slab", "program": "dft", "known_error": "In our r²SCAN tests, work functions were 0.2 eV too low on average and up to 0.7 (37 faces of 16 crystals), and five elements' mean surface energies within 21% of measurement; compounds' are untested."}, "notes": ["The slab has no spin, so any moment that Cr would take up at the face is left out.", "The surface stress is rough: in our test on one face of a metal, it went from 0.8 to 1.9 N/m with the mesh and the thickness.", "The cut breaks 76.5 Cr–Cr (2.25 to 2.76 Å) bonds per nm², for the two new faces together.", "The slab's two sides end in the same planes, but their atoms may lie differently, so its energy and stress are their means, and any pair of numbers has one for each.", "The slab is bare and stoichiometric. A learned potential (PET-OMat) chose its cut and starting positions, from which r²SCAN relaxed it, with its middle held. A reconstruction may have been missed, and no other thickness was tried.", "The remaining notes are on the crystal's structure and ground state.", "A real form can lie above another if it is made at high pressure or temperature. DFT can also misrank two forms, as r²SCAN puts rutile above anatase, and hcp Co above bcc."], "caution": "The crystal's structure or ground state is in some doubt; see the notes after the results.", "values": {"mean_surface_energy_J_per_m2": 3.84, "work_function_eV": [4.43, 4.17], "mean_tensile_surface_stress_averaged_over_directions_N_per_m": 2.2, "outer_atoms_move_out_from_slab_middle_A": [{"Cr": -0.19}, {"Cr": -0.25}]}, "measured": ["Measured on Cr (bcc, Im-3m): mean surface energy 2.2 J/m².", "Measured on Cr (Im-3m): mean surface energy 2.3 J/m² (at the melting point).", "Measured on Cr (bcc, Im-3m): work function 4.6 eV.", "Measured on Cr (Im-3m): work function 4.5 eV (approximate)."], "structure": {"cell": {"a": 4.509}, "sites": [["Cr", "2a", 0, 0, 0], ["Cr", "6c", 0.25, 0, 0.5]], "relaxed_in": "r²SCAN", "starting_structure": "a calculated one from the Materials Project", "slab": {"atoms": 32, "thickness_A": 12.8, "surface_cell": {"a": 4.51, "b": 6.38, "gamma": 90.0}}}, "ground_state": {"method": "r²SCAN", "program": "dft", "energy_above_hull_meV_per_atom": 355, "magnetic_order": "none"}, "notes_on_the_results": {"notes": ["Another cut of this face gives 3.88 J/m², as the mean of its two sides.", "Another cut of this face gives 3.96 J/m².", "The remaining notes are on the crystal's structure and ground state.", "Another structure of this formula, a measured one (COD 5000220) in space group Im-3m, lies 355 meV per atom below the crystal."]}, "run_times": {"this_property": ["The learned potential PET-OMat, first guess at the structure, which DFT may not use (8 atoms): 8 s on 4 vCPUs (AMD EPYC).", "The learned potential PET-OMat, screening and relaxations of candidate slabs, 3 runs (at most 112 atoms): from 57 s (1 face) to 2.4 min (8 faces) on 16 vCPUs (AMD EPYC), summing to 4.3 min.", "r²SCAN relaxation in a fixed cell (24 atoms, 64 k-points, cell with vacuum, 5 steps): 71 s on 4 vCPUs (Intel Xeon 6975P-C).", "r²SCAN relaxation in a fixed cell, 3 runs (cell with vacuum): from 38 s (48 atoms, 36 k-points, 6 steps) to 11 min (64 atoms, 24 k-points, 13 steps) on 16 vCPUs, summing to 16 min.", "r²SCAN single point, 4 runs: from 12 s (8 atoms, 2,160 k-points) to 1.8 min (16 atoms, 1,125 k-points) on 4 vCPUs, summing to 4.4 min.", "r²SCAN single point, 4 runs: from 8 s (16 atoms, 1,215 k-points) to 73 s (64 atoms, 60 k-points, cell with vacuum) on 16 vCPUs, summing to 2.5 min.", "r²SCAN single point (64 atoms, 45 k-points, cell with vacuum): 6 s on one H100 GPU.", "r²SCAN relaxation in a fixed cell, 3 runs (cell with vacuum): from 55 s (32 atoms, 48 k-points, 11 steps) to 2.6 min (64 atoms, 25 k-points, 13 steps) on 16 vCPUs (AMD EPYC), summing to 4.5 min.", "r²SCAN single point, 4 runs: from 22 s (32 atoms, 81 k-points, cell with vacuum) to 98 s (64 atoms, 49 k-points, cell with vacuum) on 16 vCPUs (AMD EPYC), summing to 3.2 min.", "r²SCAN single point (8 atoms, 2,025 k-points): 48 s on 4 vCPUs (AMD EPYC).", "Together these used 8.6 vCPU-hours and 6 s of an H100.", "These runs were for 7 cuts of its faces together."]}}